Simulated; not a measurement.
{"material": "amorphous P₀.₈La₀.₂O₂.₃ on monolayer MoS₂", "family": "amorphous insulators on monolayer channels", "design": {"channel": "MoS2", "host": "P", "guest": "La", "share": 0.2, "nitrogen": 0}, "what": "one periodic stack of amorphous P₀.₈La₀.₂O₂.₃ and monolayer MoS₂, with two interfaces", "formula": "La7Mo12H8O87P29S24", "method": "A stack is periodic, with one perfect trigonal prismatic sheet of 12 formula units between the two faces of a film of the insulator. The film was melted and quenched alone by the learned potential PET-MAD, with every mass set to 25 u, and four hydrogens on each face, which extra anions balance (two H₂O in an oxide). Restraints kept it within 21 Å, the anions apart, and each hydrogen on an anion near its face. That potential, with D3's dispersion, laid the sheet on the film and set the stack's height. Then r²SCAN+rVV10 relaxed its atoms for up to about eight steps at Γ, and r²SCAN at one other k-point lined up the sheet and the film's middle by the potentials at their atoms. The insulator's edges are medians over 6 cells of the glass alone, which PET-MAD quenched and r²SCAN relaxed. They are from PBE0 with 1/ε∞ of exact exchange, in one snapshot of PET-MAD's zero-point and 300 K vibrations. The sheet is cut from the 2H crystal, as r²SCAN+rVV10 relaxes that. Its edges are the free sheet's in HSE06, each moved as spin–orbit coupling moves r²SCAN's. The code is our DFT code, but for the crystal, the spin–orbit shifts and the glass's ε∞, which are VASP's.", "check_against_measurements": {"summary": "This method failed its check, against 20 barriers for holes by photoemission on MoS₂ and WS₂ of one or more layers. A change of insulator was 1.31 eV off (root mean square), where 0.5 was allowed and predicting no change gives 1.28. The values were 1.0 eV off, and the worst, one each of TiO₂ and ZnO, 2.5 eV. Three changes of channel on silica were 0.95 eV off, against 0.57. Six conduction edges by internal photoemission were from 0.4 eV too low to 1.4 eV too high. These figures are from before hydrogen was tethered to the anions in the melt. The channel's gap, which the barrier for electrons subtracts, is unchecked, as are the density, the permittivity and the bonds.", "properties": {}}, "caveats": ["The barriers rest on the dipoles of the film's faces, which the potential and the assumed amount of hydrogen set, and the standard errors leave that out. The potential feels no long-range field, and nothing keeps a film unpolarised. So a stack's barriers are for the film's middle, between faces whose own can differ by 2 eV. An insulator that is grown on a sheet may meet it quite differently, and its screening of the sheet's gap isn't included.", "A stack has a gap if r²SCAN gives it over 0.3 eV at its one k-point. The others are averaged in, and the mean is unsound if they are the majority.", "By our own rule, a cell is partly crystallised if its cations' strongest Bragg peak is over half a perfect crystal's. Glassy ones have 0.15 to 0.4 of it, and some lie between.", "The hybrid's gaps of these glasses can miss those of real films by about 2 eV either way. Silica's is 9.9 eV against a measured 8.9 (Afanas'ev and Stesmans, 2000).", "The quick quench leaves defects in some films, such as molecules of water, or silicon with under four anions."], "this_stack": {"electron_barrier_ev": 2.335, "hole_barrier_ev": 4.603, "r2scan_gap_at_one_k_point_ev": 2.131}, "mean_of_all_stacks": {"electron_barrier_ev": 3.267, "hole_barrier_ev": 3.674, "percent_with_a_gap": 68.75}, "partly_crystallised": false, "strongest_bragg_peak_of_the_cations": 0.232, "closest_pair_across_without_hydrogen": {"atoms": "S–O", "angstrom": 3.04}, "hydrogens_on_no_anion": 0, "oxygens_with_two_or_more_hydrogens": 2, "quench_ps": 15.6, "structure_from_learned_potential": {"lattice_angstrom": [[11.0, 0.0, 0.0], [-5.5, 9.526, 0.0], [0.0, 0.0, 27.172]], "sites_fractional": [["Mo", 0.17, 0.6577, 0.0604], ["S", 0.836, 0.3249, 0.0031], ["S", 0.8368, 0.3255, 0.1172], ["Mo", 0.3359, 0.9907, 0.0601], ["S", 0.0038, 0.6591, 0.0036], ["S", 0.0028, 0.658, 0.1177], ["Mo", 0.1699, 0.1585, 0.06], ["S", 0.8369, 0.8252, 0.003], ["S", 0.835, 0.8245, 0.1176], ["Mo", 0.3367, 0.4913, 0.0599], ["S", 0.003, 0.1583, 0.0029], ["S", 0.0036, 0.1589, 0.1173], ["Mo", 0.5028, 0.8235, 0.0601], ["S", 0.1705, 0.4917, 0.0031], ["S", 0.1705, 0.4914, 0.1174], ["Mo", 0.5029, 0.3248, 0.0597], ["S", 0.1685, 0.9904, 0.0033], ["S", 0.1701, 0.9924, 0.1175], ["Mo", 0.6697, 0.6582, 0.0598], ["S", 0.3361, 0.3247, 0.0027], ["S", 0.3365, 0.3256, 0.1169], ["Mo", 0.8364, 0.9913, 0.0603], ["S", 0.5031, 0.6575, 0.0025], ["S", 0.5032, 0.6571, 0.117], ["Mo", 0.6697, 0.1577, 0.0602], ["S", 0.336, 0.8243, 0.0029], ["S", 0.3367, 0.8247, 0.1175], ["Mo", 0.8363, 0.4919, 0.0601], ["S", 0.5029, 0.1569, 0.003], ["S", 0.5031, 0.1579, 0.1169], ["Mo", 0.0024, 0.8248, 0.0607], ["S", 0.6708, 0.4925, 0.0028], ["S", 0.6692, 0.4918, 0.1166], ["Mo", 0.0037, 0.3252, 0.0601], ["S", 0.6697, 0.9912, 0.0031], ["S", 0.6691, 0.9908, 0.1174], ["O", 0.188, 0.0023, 0.5458], ["O", 0.7927, 0.5542, 0.7363], ["O", 0.7102, 0.7517, 0.2598], ["P", 0.0227, 0.5075, 0.3229], ["O", 0.5972, 0.6627, 0.6059], ["P", 0.642, 0.464, 0.7246], ["O", 0.2454, 0.0629, 0.336], ["O", 0.4811, 0.7335, 0.2277], ["La", 0.3102, 0.4405, 0.7079], ["P", 0.3277, 0.0997, 0.3811], ["P", 0.2948, 0.4121, 0.8409], ["O", 0.932, 0.6714, 0.8874], ["O", 0.0234, 0.509, 0.9025], ["P", 0.4768, 0.5476, 0.3325], ["P", 0.1915, 0.1323, 0.5172], ["P", 0.83, 0.1979, 0.8146], ["O", 0.5436, 0.5087, 0.2873], ["O", 0.4851, 0.4615, 0.5519], ["O", 0.0138, 0.9937, 0.7234], ["O", 0.1367, 0.6392, 0.3043], ["O", 0.3079, 0.9988, 0.7549], ["O", 0.2414, 0.2042, 0.6914], ["O", 0.5722, 0.4226, 0.4727], ["O", 0.6526, 0.9353, 0.2833], ["O", 0.5125, 0.3211, 0.2132], ["O", 0.6056, 0.5133, 0.6727], ["P", 0.1406, 0.8459, 0.5304], ["O", 0.5237, 0.3337, 0.9095], ["O", 0.3091, 0.0906, 0.9009], ["P", 0.1236, 0.0575, 0.6848], ["O", 0.9983, 0.2419, 0.6141], ["P", 0.7913, 0.1982, 0.4551], ["O", 0.4567, 0.2266, 0.3942], ["O", 0.3512, 0.2321, 0.5106], ["P", 0.4409, 0.5542, 0.5835], ["O", 0.5826, 0.7838, 0.4823], ["O", 0.8354, 0.1039, 0.6823], ["O", 0.0085, 0.6288, 0.641], ["P", 0.1214, 0.8304, 0.4237], ["O", 0.0072, 0.7584, 0.5646], ["O", 0.9188, 0.205, 0.4325], ["O", 0.2863, 0.6389, 0.7403], ["O", 0.6634, 0.3216, 0.3144], ["O", 0.1058, 0.0926, 0.4727], ["O", 0.7808, 0.5957, 0.6035], ["O", 0.2441, 0.5219, 0.3977], ["O", 0.6956, 0.1399, 0.8443], ["O", 0.2365, 0.3555, 0.7918], ["O", 0.0493, 0.0434, 0.6328], ["P", 0.6178, 0.9005, 0.446], ["P", 0.0029, 0.1131, 0.5916], ["P", 0.1947, 0.4034, 0.3629], ["O", 0.2107, 0.4725, 0.8688], ["O", 0.352, 0.4645, 0.6251], ["O", 0.8589, 0.0865, 0.7952], ["O", 0.5044, 0.8925, 0.7591], ["P", 0.7019, 0.6472, 0.639], ["La", 0.3262, 0.6636, 0.4706], ["O", 0.2516, 0.8107, 0.5335], ["O", 0.5061, 0.7423, 0.692], ["O", 0.7826, 0.1758, 0.3093], ["O", 0.7953, 0.772, 0.6678], ["P", 0.5806, 0.779, 0.2679], ["P", 0.2295, 0.8881, 0.7172], ["O", 0.6916, 0.0493, 0.4778], ["O", 0.4478, 0.5454, 0.8368], ["O", 0.4823, 0.882, 0.4247], ["La", 0.7137, 0.4508, 0.3974], ["P", 0.3931, 0.2282, 0.8783], ["O", 0.3193, 0.4534, 0.3207], ["O", 0.9621, 0.2943, 0.8513], ["O", 0.9332, 0.4926, 0.3666], ["O", 0.0626, 0.34, 0.6988], ["O", 0.1018, 0.761, 0.7352], ["O", 0.7935, 0.6343, 0.321], ["O", 0.1458, 0.1988, 0.5595], ["O", 0.8228, 0.2916, 0.774], ["O", 0.8399, 0.1105, 0.226], ["O", 0.1724, 0.7311, 0.42], ["O", 0.0847, 0.5111, 0.502], ["P", 0.0603, 0.4572, 0.8561], ["O", 0.862, 0.341, 0.66], ["P", 0.8117, 0.0675, 0.2783], ["O", 0.8413, 0.2959, 0.5045], ["O", 0.0675, 0.5349, 0.8108], ["O", 0.7045, 0.2409, 0.2319], ["O", 0.1679, 0.2618, 0.3782], ["La", 0.763, 0.9115, 0.7342], ["P", 0.9328, 0.4625, 0.5034], ["O", 0.8711, 0.5256, 0.4705], ["P", 0.71, 0.6118, 0.2764], ["P", 0.4434, 0.4018, 0.4967], ["O", 0.297, 0.3092, 0.8786], ["O", 0.0129, 0.837, 0.3935], ["P", 0.4117, 0.7776, 0.7222], ["La", 0.9634, 0.0375, 0.3922], ["O", 0.5189, 0.7046, 0.3203], ["P", 0.7602, 0.2946, 0.2849], ["O", 0.9076, 0.0375, 0.3076], ["O", 0.2659, 0.9918, 0.4239], ["O", 0.7293, 0.9208, 0.4082], ["O", 0.5293, 0.5323, 0.3803], ["La", 0.5386, 0.1321, 0.7817], ["O", 0.1885, 0.9578, 0.6731], ["La", 0.9926, 0.5171, 0.7266], ["O", 0.6729, 0.535, 0.8443], ["O", 0.5737, 0.3094, 0.722], ["O", 0.3899, 0.6348, 0.5565], ["P", 0.5992, 0.5886, 0.8135], ["O", 0.0696, 0.8305, 0.4797], ["O", 0.8844, 0.0092, 0.5636], ["O", 0.9108, 0.4229, 0.2776], ["O", 0.3452, 0.4429, 0.4761], ["O", 0.7109, 0.2456, 0.4239], ["O", 0.4401, 0.2423, 0.825], ["O", 0.3353, 0.848, 0.6902], ["O", 0.9016, 0.4922, 0.5611], ["P", 0.9334, 0.6157, 0.5951], ["O", 0.548, 0.5025, 0.7607], ["P", 0.9298, 0.2535, 0.6664], ["O", 0.6703, 0.7398, 0.8008], ["O", 0.07, 0.3874, 0.3304], ["O", 0.7343, 0.5479, 0.2304], ["H", 0.5452, 0.2539, 0.2132], ["H", 0.7544, 0.1906, 0.2187], ["H", 0.6436, 0.454, 0.2203], ["H", 0.4567, 0.3017, 0.2426], ["H", 0.9979, 0.7587, 0.8719], ["H", 0.9855, 0.579, 0.896], ["H", 0.5904, 0.4134, 0.889], ["H", 0.8438, 0.6313, 0.8689]]}, "structure_after_r2scan": {"lattice_angstrom": [[11.0, 0.0, 0.0], [-5.5, 9.526, 0.0], [0.0, 0.0, 27.172]], "sites_fractional": [["Mo", 0.1738, 0.6313, 0.0623], ["S", 0.8402, 0.2978, 0.0043], ["S", 0.8411, 0.2978, 0.1192], ["Mo", 0.3396, 0.9639, 0.062], ["S", 0.0077, 0.6324, 0.0054], ["S", 0.0068, 0.6307, 0.12], ["Mo", 0.173, 0.1306, 0.0615], ["S", 0.8409, 0.7984, 0.0047], ["S", 0.8393, 0.7979, 0.1198], ["Mo", 0.3402, 0.4645, 0.0616], ["S", 0.0064, 0.1308, 0.0041], ["S", 0.0074, 0.1313, 0.1193], ["Mo", 0.5068, 0.7978, 0.062], ["S", 0.1736, 0.465, 0.0044], ["S", 0.174, 0.4641, 0.1194], ["Mo", 0.5066, 0.2978, 0.0613], ["S", 0.1723, 0.9628, 0.0046], ["S", 0.1737, 0.9652, 0.1196], ["Mo", 0.6737, 0.6316, 0.0618], ["S", 0.3394, 0.2975, 0.0042], ["S", 0.3394, 0.2976, 0.1187], ["Mo", 0.8401, 0.9647, 0.0621], ["S", 0.5071, 0.6315, 0.0042], ["S", 0.5068, 0.6305, 0.1191], ["Mo", 0.6737, 0.1311, 0.062], ["S", 0.3398, 0.7976, 0.0045], ["S", 0.3405, 0.798, 0.1196], ["Mo", 0.8409, 0.4646, 0.062], ["S", 0.5066, 0.1302, 0.0045], ["S", 0.5067, 0.1315, 0.1191], ["Mo", 0.0066, 0.7979, 0.0626], ["S", 0.6752, 0.4658, 0.0046], ["S", 0.6732, 0.464, 0.1186], ["Mo", 0.0072, 0.2977, 0.0618], ["S", 0.6735, 0.9646, 0.0045], ["S", 0.6732, 0.9642, 0.1196], ["O", 0.1904, 0.0111, 0.5448], ["O", 0.7928, 0.5651, 0.7351], ["O", 0.7063, 0.7451, 0.2583], ["P", 0.0196, 0.5059, 0.325], ["O", 0.5941, 0.677, 0.6063], ["P", 0.6418, 0.4757, 0.7237], ["O", 0.2811, 0.0678, 0.3303], ["O", 0.4818, 0.7371, 0.2258], ["La", 0.3007, 0.4298, 0.7096], ["P", 0.3398, 0.1107, 0.3792], ["P", 0.299, 0.4243, 0.8421], ["O", 0.9283, 0.6822, 0.8901], ["O", 0.0284, 0.5258, 0.8997], ["P", 0.4728, 0.5515, 0.3325], ["P", 0.1962, 0.144, 0.5176], ["P", 0.832, 0.2142, 0.8127], ["O", 0.536, 0.5054, 0.2886], ["O", 0.4791, 0.4689, 0.5557], ["O", 0.0157, 0.0032, 0.7194], ["O", 0.1386, 0.6353, 0.3074], ["O", 0.3134, 0.027, 0.7446], ["O", 0.2328, 0.2062, 0.679], ["O", 0.5775, 0.4401, 0.4763], ["O", 0.6577, 0.936, 0.2815], ["O", 0.4991, 0.3103, 0.217], ["O", 0.6053, 0.523, 0.6713], ["P", 0.1377, 0.8543, 0.5281], ["O", 0.5293, 0.3258, 0.909], ["O", 0.3002, 0.0963, 0.8978], ["P", 0.1153, 0.0575, 0.6774], ["O", 0.0034, 0.2529, 0.615], ["P", 0.7861, 0.2045, 0.4566], ["O", 0.4552, 0.2426, 0.3976], ["O", 0.3562, 0.2431, 0.5121], ["P", 0.4368, 0.5672, 0.585], ["O", 0.5783, 0.7895, 0.4819], ["O", 0.8292, 0.1132, 0.6802], ["O", 0.0015, 0.6419, 0.6404], ["P", 0.1245, 0.8431, 0.4212], ["O", 0.0034, 0.7682, 0.5622], ["O", 0.9156, 0.2128, 0.4353], ["O", 0.2942, 0.6456, 0.7306], ["O", 0.6604, 0.3198, 0.3157], ["O", 0.1103, 0.1068, 0.4733], ["O", 0.7757, 0.6076, 0.6005], ["O", 0.2372, 0.5182, 0.4], ["O", 0.6971, 0.1516, 0.8421], ["O", 0.2361, 0.3583, 0.7944], ["O", 0.0281, 0.0351, 0.6277], ["P", 0.6114, 0.9073, 0.4464], ["P", 0.0001, 0.1251, 0.5884], ["P", 0.1914, 0.4026, 0.3641], ["O", 0.2108, 0.4794, 0.87], ["O", 0.3509, 0.4857, 0.6283], ["O", 0.8625, 0.1055, 0.7916], ["O", 0.487, 0.8983, 0.7607], ["P", 0.6992, 0.6577, 0.6378], ["La", 0.3199, 0.6676, 0.4704], ["O", 0.2452, 0.8142, 0.5314], ["O", 0.5291, 0.784, 0.6901], ["O", 0.7794, 0.1744, 0.3104], ["O", 0.795, 0.7809, 0.6669], ["P", 0.5816, 0.7799, 0.2657], ["P", 0.2339, 0.9033, 0.7115], ["O", 0.6855, 0.0551, 0.4788], ["O", 0.4458, 0.5633, 0.8334], ["O", 0.475, 0.889, 0.426], ["La", 0.7103, 0.4567, 0.3976], ["P", 0.3943, 0.235, 0.8776], ["O", 0.3142, 0.4581, 0.3218], ["O", 0.9631, 0.3086, 0.8497], ["O", 0.9299, 0.4943, 0.3683], ["O", 0.0573, 0.3441, 0.7006], ["O", 0.1139, 0.7771, 0.7341], ["O", 0.7861, 0.6295, 0.3209], ["O", 0.1507, 0.2093, 0.5607], ["O", 0.824, 0.3103, 0.7732], ["O", 0.8517, 0.1195, 0.228], ["O", 0.1717, 0.7406, 0.419], ["O", 0.0795, 0.512, 0.503], ["P", 0.0655, 0.4709, 0.8544], ["O", 0.8663, 0.355, 0.6586], ["P", 0.8159, 0.0707, 0.2793], ["O", 0.8329, 0.3017, 0.5061], ["O", 0.0818, 0.5468, 0.8077], ["O", 0.7056, 0.2437, 0.2328], ["O", 0.1679, 0.2611, 0.3783], ["La", 0.7682, 0.9242, 0.7333], ["P", 0.9287, 0.468, 0.504], ["O", 0.8707, 0.533, 0.4704], ["P", 0.7019, 0.6039, 0.2761], ["P", 0.4457, 0.4138, 0.4994], ["O", 0.316, 0.3336, 0.8811], ["O", 0.0168, 0.8505, 0.3908], ["P", 0.4161, 0.7932, 0.7186], ["La", 0.9582, 0.0441, 0.3956], ["O", 0.5169, 0.7073, 0.3184], ["P", 0.7579, 0.2936, 0.286], ["O", 0.9083, 0.0404, 0.3107], ["O", 0.2665, 0.0033, 0.422], ["O", 0.7215, 0.9289, 0.408], ["O", 0.5256, 0.5401, 0.3808], ["La", 0.5356, 0.1395, 0.7813], ["O", 0.1787, 0.9566, 0.6659], ["La", 0.9958, 0.5319, 0.7252], ["O", 0.667, 0.5442, 0.844], ["O", 0.572, 0.3209, 0.7217], ["O", 0.386, 0.6449, 0.5562], ["P", 0.5987, 0.602, 0.8127], ["O", 0.0692, 0.8433, 0.4774], ["O", 0.8841, 0.036, 0.5564], ["O", 0.9089, 0.4232, 0.2799], ["O", 0.3457, 0.4519, 0.4784], ["O", 0.7061, 0.2509, 0.4248], ["O", 0.4378, 0.2513, 0.8236], ["O", 0.3395, 0.8625, 0.6855], ["O", 0.8986, 0.5017, 0.5612], ["P", 0.929, 0.6274, 0.5937], ["O", 0.5486, 0.5162, 0.7593], ["P", 0.9285, 0.2629, 0.666], ["O", 0.6728, 0.7531, 0.7995], ["O", 0.0621, 0.3821, 0.3334], ["O", 0.7207, 0.5328, 0.2314], ["H", 0.5199, 0.2421, 0.2024], ["H", 0.7591, 0.1996, 0.2185], ["H", 0.6261, 0.4354, 0.2228], ["H", 0.4608, 0.2733, 0.2493], ["H", 0.9894, 0.7809, 0.884], ["H", 0.9876, 0.5933, 0.8948], ["H", 0.5939, 0.4128, 0.8917], ["H", 0.8416, 0.6494, 0.8714]]}, "definitions": "The barrier for holes is the channel's valence edge less the insulator's, and that for electrons is the insulator's conduction edge less the channel's. By our own rule, the glass's valence edge passes over one filled level for every 20 anions, which in oxides usually puts it 0.2 to 0.7 eV under the highest, and with nitrogen can put it further. Its conduction edge passes over up to as many empty levels that are spread over fewer than ten atoms.", "run_times": ["r²SCAN and HSE06 on the channel in our DFT code, 2 runs (3 to 12 atoms): 8 to 30 s each on 16 vCPUs (AMD EPYC, Intel Xeon).", "melt, quench and vibrations of the glass with PET-MAD, 6 runs (99 atoms): 812 to 2,364 s each on 4 vCPUs (AMD EPYC, Intel Xeon).", "r²SCAN relaxation of the glass in our DFT code, 6 runs (99 atoms): 220 to 445 s each on 16 vCPUs (AMD EPYC).", "levels of the glass in our DFT code, once with HSE06 and twice with dielectric-dependent PBE0, 6 runs (99 atoms): 234 to 857 s each on 16 vCPUs (AMD EPYC, Intel Xeon).", "melt and quench of the film with PET-MAD, 16 runs (131 atoms): 2,027 to 2,880 s each on 4 vCPUs (AMD EPYC).", "relaxation of the sheet on the film with PET-MAD and D3, 16 runs (167 atoms): 329 to 934 s each on 4 vCPUs (AMD EPYC).", "r²SCAN+rVV10 relaxation of the stack in our DFT code, 16 runs (167 atoms): 73 to 300 s each on 16 vCPUs (AMD EPYC, Intel Xeon)."]}